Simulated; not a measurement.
{"material": "amorphous B₀.₈Al₀.₂O₁.₅ on monolayer WS₂", "family": "amorphous insulators on monolayer channels", "design": {"channel": "WS2", "host": "B", "guest": "Al", "share": 0.2, "nitrogen": 0}, "what": "one periodic stack of amorphous B₀.₈Al₀.₂O₁.₅ and monolayer WS₂, with two interfaces", "formula": "Al11W12B45H8O88S24", "method": "A stack is periodic, with one perfect trigonal prismatic sheet of 12 formula units between the two faces of a film of the insulator. The film was melted and quenched alone by the learned potential PET-MAD, with every mass set to 25 u, and four hydrogens on each face, which extra anions balance (two H₂O in an oxide). Restraints kept it within 21 Å, the anions apart, and each hydrogen on an anion near its face. That potential, with D3's dispersion, laid the sheet on the film and set the stack's height. Then r²SCAN+rVV10 relaxed its atoms for up to about eight steps at Γ, and r²SCAN at one other k-point lined up the sheet and the film's middle by the potentials at their atoms. The insulator's edges are medians over 6 cells of the glass alone, which PET-MAD quenched and r²SCAN relaxed. They are from PBE0 with 1/ε∞ of exact exchange, in one snapshot of PET-MAD's zero-point and 300 K vibrations. The sheet is cut from the 2H crystal, as r²SCAN+rVV10 relaxes that. Its edges are the free sheet's in HSE06, each moved as spin–orbit coupling moves r²SCAN's. The code is our DFT code, but for the crystal, the spin–orbit shifts and the glass's ε∞, which are VASP's. VASP is version 6.6.1, in our patched build r9 for the channel, and its unpatched build for the permittivity. Stacks and cells of the glass are tested by their structures, with limits of our own, and those that fail are left out of the means. A stack fails if its film flew apart in the melt, if its film is polarised, if it holds a molecule of N₂, or if it partly crystallised. A cell of the glass fails for either of the last two reasons, and also counts as partly crystallised if neighbouring cations' bond-order vectors q₆ overlap by over 0.5 on average. One with a bond between two anions is also run in r²SCAN on 2×2×2 k-points, and fails unless it has a gap of at least 0.5 eV there. Any that fail several tests are counted under only one. The method's own check against measurements was made without these tests. A film counts as polarised if its ions' formal charges, such as −2 for O, add up to a dipole of over 15 e Å, or if its potential varies by over 1 eV with depth. That potential is r²SCAN's at the atoms, less the bulk glass's, averaged over each of six layers 3 Å deep, and without the part that the two surfaces share in the median of this design's films. In 3 of the 6 cells of the glass that count, the relaxation stopped with a force of over 0.1 eV/Å left. The largest is 0.39 eV/Å.", "check_against_measurements": {"summary": "This method failed its check, against 20 barriers for holes by photoemission on MoS₂ and WS₂ of one or more layers. A change of insulator was 1.31 eV off (root mean square), where 0.5 was allowed and predicting no change gives 1.28. The values were 1.0 eV off, and the worst, one each of TiO₂ and ZnO, 2.5 eV. Three changes of channel on silica were 0.95 eV off, against 0.57. Six conduction edges by internal photoemission were from 0.4 eV too low to 1.4 eV too high. These figures are from before hydrogen was tethered to the anions in the melt. The channel's gap, which the barrier for electrons subtracts, is unchecked, as are the density, the permittivity and the bonds.", "properties": {}}, "caveats": ["A stack has a gap if r²SCAN gives it over 0.3 eV at its one k-point. The others are averaged in, and the mean is unsound if they are the majority.", "By our own rule, a cell is partly crystallised if its cations' strongest Bragg peak is over half a perfect crystal's. Glassy ones have 0.15 to 0.4 of it, and some lie between.", "The hybrid's gaps of these glasses can miss those of real films by about 2 eV either way. Silica's is 9.9 eV against a measured 8.9 (Afanas'ev and Stesmans, 2000).", "The quick quench leaves defects in some films, such as molecules of water, or silicon with under four anions."], "caution": "Some of these results are doubtful; see the notes after them.", "this_stack": {"electron_barrier_ev": 2.78, "hole_barrier_ev": 4.447, "r2scan_gap_at_one_k_point_ev": 2.492}, "mean_of_all_stacks": {"electron_barrier_ev": 2.943, "hole_barrier_ev": 4.284, "percent_with_a_gap": 100.0}, "stacks_in_the_mean": "5 of 16", "partly_crystallised": false, "strongest_bragg_peak_of_the_cations": 0.193, "closest_pair_across_without_hydrogen": {"atoms": "S–O", "angstrom": 3.08}, "hydrogens_on_no_anion": 0, "oxygens_with_two_or_more_hydrogens": 0, "quench_ps": 15.0, "structure_from_learned_potential": {"lattice_angstrom": [[10.97, 0.0, 0.0], [-5.485, 9.5, 0.0], [0.0, 0.0, 25.402]], "sites_fractional": [["W", 0.1465, 0.6747, 0.0638], ["S", 0.8125, 0.3422, 0.002], ["S", 0.8129, 0.3406, 0.125], ["W", 0.3132, 0.008, 0.0636], ["S", 0.9799, 0.6742, 0.003], ["S", 0.98, 0.6751, 0.1257], ["W", 0.1462, 0.174, 0.063], ["S", 0.8133, 0.8413, 0.0028], ["S", 0.8137, 0.8421, 0.1255], ["W", 0.313, 0.5091, 0.0627], ["S", 0.9797, 0.1737, 0.0019], ["S", 0.9804, 0.1759, 0.1244], ["W", 0.4799, 0.8416, 0.0636], ["S", 0.1456, 0.5083, 0.0015], ["S", 0.1458, 0.5069, 0.1243], ["W", 0.4802, 0.3415, 0.0632], ["S", 0.146, 0.0067, 0.002], ["S", 0.1466, 0.009, 0.1249], ["W", 0.6465, 0.6749, 0.064], ["S", 0.3133, 0.3415, 0.0015], ["S", 0.3125, 0.3426, 0.1232], ["W", 0.8127, 0.008, 0.0637], ["S", 0.4808, 0.6756, 0.0019], ["S", 0.4787, 0.674, 0.125], ["W", 0.6461, 0.1746, 0.0634], ["S", 0.3129, 0.8411, 0.0021], ["S", 0.3133, 0.8418, 0.1253], ["W", 0.813, 0.5079, 0.0641], ["S", 0.4797, 0.1746, 0.0018], ["S", 0.4794, 0.1756, 0.125], ["W", 0.98, 0.8412, 0.064], ["S", 0.6477, 0.509, 0.0022], ["S", 0.6451, 0.5074, 0.1254], ["W", 0.9788, 0.3411, 0.0629], ["S", 0.6467, 0.0083, 0.0019], ["S", 0.6465, 0.0085, 0.1252], ["B", 0.799, 0.2165, 0.8638], ["O", 0.7062, 0.3956, 0.6545], ["B", 0.6913, 0.2625, 0.3115], ["Al", 0.9878, 0.0609, 0.2862], ["O", 0.4251, 0.2753, 0.3783], ["B", 0.519, 0.5963, 0.7165], ["O", 0.0691, 0.9357, 0.5144], ["O", 0.1571, 0.5671, 0.7071], ["B", 0.5243, 0.0738, 0.5042], ["Al", 0.6134, 0.2838, 0.8022], ["O", 0.3373, 0.2716, 0.5546], ["O", 0.545, 0.9704, 0.7075], ["O", 0.3313, 0.0311, 0.3594], ["O", 0.4321, 0.9787, 0.613], ["O", 0.6001, 0.6907, 0.3431], ["O", 0.8302, 0.1125, 0.5745], ["Al", 0.5227, 0.9219, 0.4106], ["O", 0.0378, 0.3274, 0.7193], ["O", 0.9402, 0.8465, 0.6207], ["B", 0.0861, 0.4515, 0.7567], ["O", 0.572, 0.9029, 0.7937], ["O", 0.1526, 0.8284, 0.8665], ["O", 0.1004, 0.1748, 0.2378], ["Al", 0.0722, 0.4243, 0.6595], ["O", 0.244, 0.4857, 0.2381], ["O", 0.4201, 0.1049, 0.5373], ["O", 0.4552, 0.2359, 0.8317], ["O", 0.6423, 0.1158, 0.5339], ["B", 0.359, 0.0306, 0.5874], ["Al", 0.9434, 0.1421, 0.7215], ["O", 0.8918, 0.3846, 0.4859], ["O", 0.9154, 0.0989, 0.6571], ["O", 0.2407, 0.0204, 0.6049], ["O", 0.0388, 0.2861, 0.4903], ["O", 0.7171, 0.1891, 0.6717], ["B", 0.0139, 0.7507, 0.8802], ["B", 0.7053, 0.0162, 0.8021], ["B", 0.2742, 0.4367, 0.4087], ["O", 0.1063, 0.4993, 0.5345], ["O", 0.7655, 0.1947, 0.3076], ["O", 0.7541, 0.3083, 0.8467], ["B", 0.0101, 0.8049, 0.4949], ["O", 0.2072, 0.1085, 0.8228], ["B", 0.2947, 0.6776, 0.7063], ["O", 0.7255, 0.0778, 0.8512], ["O", 0.3831, 0.5417, 0.7334], ["B", 0.8931, 0.7807, 0.6659], ["B", 0.3306, 0.5805, 0.2752], ["O", 0.301, 0.5746, 0.4093], ["B", 0.3892, 0.217, 0.5206], ["B", 0.721, 0.7267, 0.3727], ["O", 0.3581, 0.7, 0.658], ["O", 0.1774, 0.837, 0.278], ["O", 0.3509, 0.2404, 0.7505], ["O", 0.9791, 0.4638, 0.7778], ["B", 0.9435, 0.1639, 0.4642], ["O", 0.4695, 0.6468, 0.2638], ["O", 0.8362, 0.7323, 0.3522], ["O", 0.9519, 0.8185, 0.9044], ["O", 0.7592, 0.4031, 0.2944], ["O", 0.94, 0.6104, 0.8711], ["B", 0.0802, 0.1897, 0.383], ["Al", 0.4742, 0.7239, 0.5186], ["O", 0.09, 0.1199, 0.3423], ["Al", 0.0705, 0.9633, 0.5806], ["B", 0.741, 0.0629, 0.3246], ["O", 0.5721, 0.6992, 0.6784], ["O", 0.9808, 0.1181, 0.4214], ["B", 0.3266, 0.5001, 0.7837], ["B", 0.762, 0.106, 0.5293], ["B", 0.0049, 0.681, 0.4102], ["O", 0.4111, 0.4991, 0.8229], ["O", 0.0009, 0.9027, 0.2669], ["B", 0.882, 0.4801, 0.269], ["O", 0.5953, 0.5414, 0.7368], ["O", 0.6504, 0.9951, 0.3641], ["B", 0.4359, 0.1653, 0.3559], ["O", 0.7996, 0.7065, 0.7853], ["B", 0.7805, 0.3261, 0.6541], ["Al", 0.8576, 0.7319, 0.2859], ["O", 0.9047, 0.5436, 0.4216], ["B", 0.5001, 0.7522, 0.6508], ["O", 0.2706, 0.6021, 0.3186], ["O", 0.1908, 0.4607, 0.7919], ["O", 0.0852, 0.7089, 0.3671], ["B", 0.3125, 0.6569, 0.368], ["O", 0.1776, 0.4074, 0.6066], ["O", 0.348, 0.5666, 0.5462], ["B", 0.2289, 0.1848, 0.2396], ["O", 0.354, 0.3061, 0.2344], ["B", 0.2412, 0.2142, 0.7185], ["B", 0.7622, 0.5312, 0.6356], ["O", 0.4965, 0.0295, 0.4553], ["O", 0.4264, 0.2477, 0.47], ["O", 0.0553, 0.1218, 0.584], ["B", 0.6211, 0.1162, 0.7101], ["O", 0.6016, 0.1774, 0.7525], ["B", 0.806, 0.5794, 0.5368], ["O", 0.5605, 0.8489, 0.612], ["B", 0.4044, 0.31, 0.4272], ["O", 0.3607, 0.8012, 0.3743], ["B", 0.8491, 0.4757, 0.4674], ["O", 0.557, 0.1996, 0.3287], ["B", 0.095, 0.0555, 0.7901], ["Al", 0.8826, 0.4871, 0.8237], ["B", 0.4919, 0.8821, 0.7498], ["O", 0.4285, 0.8476, 0.5397], ["B", 0.6403, 0.7584, 0.4615], ["O", 0.826, 0.6369, 0.6722], ["B", 0.5935, 0.6779, 0.2885], ["O", 0.9356, 0.6279, 0.2661], ["O", 0.8163, 0.0119, 0.2995], ["O", 0.9192, 0.8603, 0.7119], ["O", 0.1578, 0.336, 0.385], ["O", 0.2513, 0.2553, 0.6694], ["Al", 0.2241, 0.2663, 0.603], ["O", 0.7472, 0.4842, 0.4962], ["O", 0.7251, 0.4689, 0.7891], ["O", 0.7413, 0.5508, 0.5845], ["O", 0.3685, 0.412, 0.4347], ["O", 0.9145, 0.3921, 0.6349], ["Al", 0.239, 0.8541, 0.3456], ["O", 0.2436, 0.0662, 0.2478], ["O", 0.6337, 0.7232, 0.5127], ["B", 0.707, 0.5745, 0.7676], ["B", 0.8952, 0.8308, 0.7637], ["O", 0.9179, 0.2768, 0.8932], ["B", 0.3412, 0.1991, 0.8029], ["O", 0.8123, 0.0632, 0.7672], ["O", 0.9371, 0.6931, 0.5296], ["O", 0.358, 0.7659, 0.748], ["O", 0.6999, 0.6913, 0.2576], ["O", 0.8067, 0.087, 0.4813], ["B", 0.0117, 0.3918, 0.5031], ["O", 0.9775, 0.9335, 0.7998], ["B", 0.2149, 0.4962, 0.5601], ["O", 0.9551, 0.4286, 0.2431], ["B", 0.4736, 0.8943, 0.5887], ["O", 0.5346, 0.7945, 0.4505], ["O", 0.0369, 0.7897, 0.444], ["O", 0.7258, 0.7523, 0.4255], ["B", 0.9284, 0.1078, 0.6053], ["B", 0.1438, 0.9367, 0.263], ["O", 0.1031, 0.1313, 0.7435], ["H", 0.0265, 0.496, 0.2197], ["H", 0.0443, 0.6983, 0.2704], ["H", 0.3369, 0.3843, 0.23], ["H", 0.1509, 0.4192, 0.2508], ["H", 0.9461, 0.2116, 0.9057], ["H", 0.8541, 0.7542, 0.9114], ["H", 0.1886, 0.9278, 0.8712], ["H", 0.3642, 0.4754, 0.8564]]}, "structure_after_r2scan": {"lattice_angstrom": [[10.97, 0.0, 0.0], [-5.485, 9.5, 0.0], [0.0, 0.0, 25.402]], "sites_fractional": [["W", 0.1204, 0.6906, 0.0705], ["S", 0.7871, 0.3573, 0.0085], ["S", 0.7865, 0.3566, 0.1322], ["W", 0.2868, 0.0236, 0.07], ["S", 0.9538, 0.6898, 0.0092], ["S", 0.9532, 0.6903, 0.1324], ["W", 0.1199, 0.1898, 0.0699], ["S", 0.7865, 0.857, 0.0088], ["S", 0.7866, 0.8569, 0.1323], ["W", 0.2868, 0.5241, 0.0699], ["S", 0.9531, 0.19, 0.0088], ["S", 0.954, 0.1904, 0.1322], ["W", 0.4535, 0.8571, 0.0702], ["S", 0.1196, 0.524, 0.0085], ["S", 0.1209, 0.5242, 0.1322], ["W", 0.4535, 0.3569, 0.0698], ["S", 0.1195, 0.0226, 0.0082], ["S", 0.1202, 0.0237, 0.1319], ["W", 0.62, 0.6902, 0.0704], ["S", 0.2866, 0.357, 0.0079], ["S", 0.2863, 0.3571, 0.1308], ["W", 0.7866, 0.0235, 0.0705], ["S", 0.4539, 0.6907, 0.0083], ["S", 0.4531, 0.6902, 0.132], ["W", 0.6202, 0.1903, 0.0701], ["S", 0.2866, 0.8566, 0.0084], ["S", 0.2871, 0.8576, 0.1322], ["W", 0.7865, 0.5233, 0.0705], ["S", 0.4536, 0.19, 0.0081], ["S", 0.4536, 0.1905, 0.1316], ["W", 0.9532, 0.8568, 0.0703], ["S", 0.6209, 0.5242, 0.0084], ["S", 0.6191, 0.5229, 0.1321], ["W", 0.9534, 0.3572, 0.0705], ["S", 0.6203, 0.0236, 0.0084], ["S", 0.62, 0.0238, 0.1321], ["B", 0.785, 0.1967, 0.8543], ["O", 0.6999, 0.4026, 0.6489], ["B", 0.752, 0.2892, 0.3143], ["Al", 0.0489, 0.0941, 0.3019], ["O", 0.4944, 0.2897, 0.3789], ["B", 0.5079, 0.5779, 0.7079], ["O", 0.0438, 0.9658, 0.4965], ["O", 0.1384, 0.5291, 0.6999], ["B", 0.5098, 0.052, 0.5042], ["Al", 0.6155, 0.2755, 0.7933], ["O", 0.318, 0.2378, 0.5507], ["O", 0.5058, 0.9606, 0.6956], ["O", 0.3901, 0.0452, 0.3581], ["O", 0.3678, 0.901, 0.5967], ["O", 0.6534, 0.7132, 0.3529], ["O", 0.7971, 0.0595, 0.579], ["Al", 0.5714, 0.9405, 0.4136], ["O", 0.9952, 0.3072, 0.7269], ["O", 0.8884, 0.854, 0.6137], ["B", 0.0764, 0.4456, 0.7546], ["O", 0.5431, 0.8874, 0.7797], ["O", 0.1179, 0.813, 0.8756], ["O", 0.1609, 0.2098, 0.2544], ["Al", 0.0326, 0.3676, 0.6579], ["O", 0.2961, 0.5146, 0.2484], ["O", 0.3924, 0.0679, 0.5305], ["O", 0.4558, 0.2213, 0.8232], ["O", 0.6084, 0.0693, 0.541], ["B", 0.3074, 0.9689, 0.5743], ["Al", 0.934, 0.1273, 0.7209], ["O", 0.8809, 0.3802, 0.4856], ["O", 0.9429, 0.1534, 0.6529], ["O", 0.1861, 0.9577, 0.5876], ["O", 0.006, 0.2627, 0.5042], ["O", 0.6726, 0.1743, 0.6549], ["B", 0.9749, 0.7387, 0.8825], ["B", 0.6791, 0.9945, 0.7893], ["B", 0.3037, 0.4445, 0.4219], ["O", 0.0922, 0.4916, 0.5366], ["O", 0.8358, 0.2312, 0.3181], ["O", 0.7555, 0.3005, 0.8377], ["B", 0.0165, 0.838, 0.4822], ["O", 0.2059, 0.0927, 0.8165], ["B", 0.2716, 0.6448, 0.6954], ["O", 0.7031, 0.0623, 0.8371], ["O", 0.3758, 0.5274, 0.7277], ["B", 0.866, 0.7858, 0.6589], ["B", 0.3863, 0.594, 0.2875], ["O", 0.3442, 0.5922, 0.4291], ["B", 0.3659, 0.1848, 0.515], ["B", 0.7724, 0.7432, 0.3825], ["O", 0.3332, 0.6578, 0.6474], ["O", 0.233, 0.8611, 0.2801], ["O", 0.3457, 0.2207, 0.7431], ["O", 0.9989, 0.4948, 0.7796], ["B", 0.9202, 0.1533, 0.4709], ["O", 0.5229, 0.6753, 0.2741], ["O", 0.8866, 0.7467, 0.3616], ["O", 0.91, 0.8094, 0.9021], ["O", 0.8143, 0.4304, 0.299], ["O", 0.9009, 0.5994, 0.8707], ["B", 0.0922, 0.2127, 0.4005], ["Al", 0.4369, 0.665, 0.498], ["O", 0.1368, 0.1652, 0.3612], ["Al", 0.0198, 0.9262, 0.5652], ["B", 0.7976, 0.0923, 0.3319], ["O", 0.5541, 0.6718, 0.6665], ["O", 0.9633, 0.1298, 0.4244], ["B", 0.32, 0.4852, 0.7781], ["B", 0.7315, 0.0662, 0.535], ["B", 0.0549, 0.6967, 0.4101], ["O", 0.4065, 0.4847, 0.8168], ["O", 0.0626, 0.9364, 0.2828], ["B", 0.9354, 0.5095, 0.2723], ["O", 0.5888, 0.5282, 0.7284], ["O", 0.6907, 0.0203, 0.3655], ["B", 0.4964, 0.1787, 0.3536], ["O", 0.7881, 0.6981, 0.7775], ["B", 0.757, 0.3165, 0.6448], ["Al", 0.9135, 0.7631, 0.295], ["O", 0.964, 0.5572, 0.4219], ["B", 0.4737, 0.7134, 0.6375], ["O", 0.3332, 0.5818, 0.3379], ["O", 0.1847, 0.4446, 0.7866], ["O", 0.1439, 0.7273, 0.3696], ["B", 0.3665, 0.665, 0.3808], ["O", 0.1577, 0.3816, 0.6038], ["O", 0.3216, 0.5156, 0.5369], ["B", 0.2858, 0.2148, 0.2476], ["O", 0.4095, 0.3336, 0.2367], ["B", 0.2349, 0.1973, 0.7124], ["B", 0.7669, 0.5374, 0.6292], ["O", 0.5101, 0.0295, 0.4537], ["O", 0.4064, 0.2214, 0.4651], ["O", 0.0369, 0.1013, 0.58], ["B", 0.597, 0.1047, 0.6982], ["O", 0.6122, 0.1704, 0.7445], ["B", 0.8283, 0.61, 0.5305], ["O", 0.525, 0.8045, 0.597], ["B", 0.4331, 0.3061, 0.422], ["O", 0.4114, 0.8072, 0.3769], ["B", 0.8783, 0.4936, 0.4635], ["O", 0.6116, 0.2131, 0.3228], ["B", 0.0921, 0.0422, 0.7849], ["Al", 0.877, 0.487, 0.8212], ["B", 0.4616, 0.8665, 0.7363], ["O", 0.3879, 0.7851, 0.5223], ["B", 0.6568, 0.7458, 0.4633], ["O", 0.8248, 0.6457, 0.6651], ["B", 0.6486, 0.7076, 0.298], ["O", 0.9859, 0.6572, 0.2704], ["O", 0.8739, 0.0391, 0.3095], ["O", 0.8938, 0.864, 0.7057], ["O", 0.1668, 0.3525, 0.4175], ["O", 0.2421, 0.2329, 0.6629], ["Al", 0.2065, 0.2439, 0.5972], ["O", 0.7888, 0.5328, 0.4851], ["O", 0.722, 0.4616, 0.7813], ["O", 0.7645, 0.5541, 0.5765], ["O", 0.4105, 0.4187, 0.423], ["O", 0.8932, 0.3735, 0.6298], ["Al", 0.2973, 0.8683, 0.3463], ["O", 0.2983, 0.094, 0.2531], ["O", 0.5951, 0.6549, 0.5032], ["B", 0.6994, 0.5644, 0.7601], ["B", 0.8811, 0.8247, 0.7574], ["O", 0.894, 0.2394, 0.8881], ["B", 0.3393, 0.182, 0.7958], ["O", 0.7864, 0.022, 0.756], ["O", 0.9475, 0.7443, 0.5282], ["O", 0.3319, 0.7446, 0.7339], ["O", 0.7573, 0.7284, 0.2672], ["O", 0.7821, 0.0687, 0.4853], ["B", 0.993, 0.3803, 0.5083], ["O", 0.9745, 0.9194, 0.7936], ["B", 0.1965, 0.4704, 0.5582], ["O", 0.0068, 0.458, 0.2461], ["B", 0.4264, 0.8313, 0.5716], ["O", 0.5804, 0.8121, 0.4511], ["O", 0.0727, 0.8054, 0.4422], ["O", 0.7722, 0.7665, 0.4356], ["B", 0.9202, 0.0961, 0.6033], ["B", 0.2018, 0.9656, 0.2706], ["O", 0.0976, 0.1219, 0.7394], ["H", 0.0739, 0.5198, 0.2197], ["H", 0.0944, 0.7246, 0.2719], ["H", 0.3933, 0.4121, 0.2324], ["H", 0.2066, 0.438, 0.2603], ["H", 0.911, 0.1659, 0.9002], ["H", 0.8098, 0.7487, 0.9051], ["H", 0.156, 0.9121, 0.8817], ["H", 0.3609, 0.4627, 0.8507]]}, "definitions": "The barrier for holes is the channel's valence edge less the insulator's, and that for electrons is the insulator's conduction edge less the channel's. By our own rule, the glass's valence edge passes over one filled level for every 20 anions, which in oxides usually puts it 0.2 to 0.7 eV under the highest, and with nitrogen can put it further. Its conduction edge passes over up to as many empty levels that are spread over fewer than ten atoms.", "notes_on_the_results": {"caveats": ["The barriers rest on the dipoles of the film's faces, which the potential and the assumed amount of hydrogen set, and the standard errors leave that out. The potential feels no long-range field, and nothing keeps a film unpolarised. So a stack's barriers are for the film's middle, between faces whose own can differ by up to 1 eV in the stacks that count. An insulator that is grown on a sheet may meet it quite differently, and its screening of the sheet's gap isn't included."]}, "run_times": ["r²SCAN and HSE06 on the channel in our DFT code, 2 runs (3 to 12 atoms): 22 to 28 s each on 16 vCPUs (AMD EPYC, Intel Xeon).", "melt, quench and vibrations of the glass with PET-MAD, 6 runs (125 atoms): 2,141 to 2,921 s each on 4 vCPUs (AMD EPYC).", "r²SCAN relaxation of the glass in our DFT code, 6 runs (125 atoms): 354 to 1,582 s each on 16 vCPUs (AMD EPYC, Intel Xeon).", "levels of the glass in our DFT code, once with HSE06 and twice with dielectric-dependent PBE0, 6 runs (125 atoms): 179 to 398 s each on 16 vCPUs (AMD EPYC, Intel Xeon).", "melt and quench of the film with PET-MAD, 16 runs (152 atoms): 2,791 to 3,656 s each on 4 vCPUs (AMD EPYC).", "relaxation of the sheet on the film with PET-MAD and D3, 16 runs (188 atoms): 478 to 703 s each on 4 vCPUs (AMD EPYC).", "r²SCAN+rVV10 relaxation of the stack in our DFT code, 16 runs (188 atoms): 52 to 246 s each on 16 vCPUs (AMD EPYC, Intel Xeon)."]}